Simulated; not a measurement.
{"series": "Mo((CH3)3CN)2(N(CH3)2)2* + H* → Mo((CH3)3CN)2(N(CH3)2)* + HN(CH3)2* on tetragonal MoSi₂(112)", "what_changes": "the layer that covers the face", "about": "These values are gathered from the members' own records, and the series may have further members that aren't given here. A pair of members is compared in the methods that have both. The methods disagree on it if two put it in opposite orders, each by more than any stated margin, and it's otherwise too close to tell if one is within that margin. Signs are counted likewise. A percentage is null where the mean size is within the margin. Agreement between methods doesn't show that they're right.", "quantities": [{"quantity": "the top above the reactants, in eV", "methods_and_checks": ["Plane-wave PAW DFT. rev-vdW-DF2 made the structures and vibrations, from starts that learned potentials proposed, and r²SCAN+rVV10, optB88-vdW and RPBE are single points on those structures. optB88-vdW is close kin to rev-vdW-DF2, so their agreement shows little. RPBE has no dispersion, so it binds large fragments too weakly, to the slab and to each other. A star marks what is adsorbed. Energies are electronic, with no zero-point energy unless they say so. PET-MAD ran with D3 dispersion. A covered cell keeps its whole layer, and no barrier to getting through that is counted. Against 15 barriers of small molecules on Ru, Rh, Ir and NiAl, derived from measurements (three are those of functionals that match molecular beams, one of them RPBE), the mean absolute error was 0.41 eV (46% of the mean size) in rev-vdW-DF2, 0.50 (55%) in r²SCAN+rVV10, 0.35 (39%) in optB88-vdW and 0.16 (18%) in RPBE. On average rev-vdW-DF2 put the 7 from the gas 0.56 eV (77%) too low, the 5 splittings on the surface 0.29 eV (31%) too low and the 3 recombinations 0.28 eV (22%) too high. In rev-vdW-DF2, 29 differences between them of over 0.2 eV (0.87 on average) were 58% off, and 86% had the right sign. So rev-vdW-DF2 missed our pass mark (0.2 eV and 25%, with differences under 50% off and 85% right in sign). RPBE met it. Trends between faces are barely tested. No measured case had a halogen, a precursor or a large ligand, or was on Mo or a silicide. That check is of clean faces. Among spectators only two values were checked, water's binding among O on Ru and CO's barrier to burning among O on Rh (with 0.44 of a layer, against the measured 0.5), and the mean absolute error was 0.18 eV (20% of the mean size) in rev-vdW-DF2, 0.33 (37%) in r²SCAN+rVV10, 0.18 (21%) in optB88-vdW and 0.27 (30%) in RPBE. These are too few for a pass."], "members": [{"member": "none", "rev-vdW-DF2": 1.59, "r²SCAN+rVV10": 1.73, "optB88-vdW": 1.68, "RPBE": 1.57}, {"member": "H*, 8 in the cell, or 4.8 a nm²", "note": "Its own record lists doubts.", "rev-vdW-DF2": 1.02, "r²SCAN+rVV10": 1.2, "optB88-vdW": 1.05, "RPBE": 0.94}], "agreement": {"margin": 0.05, "all methods but RPBE": {"on_each_member's_sign": {"agree": 2, "disagree": 0}, "on_each_pair's_order": {"agree": 1, "disagree": 0}}, "all methods": {"on_each_member's_sign": {"agree": 2, "disagree": 0}, "on_each_pair's_order": {"agree": 1, "disagree": 0}}, "r²SCAN+rVV10 against rev-vdW-DF2": {"on_each_member's_sign": {"agree": 2, "disagree": 0}, "on_each_pair's_order": {"agree": 1, "disagree": 0}, "mean_difference": 0.16, "mean_absolute_difference_as_percent_of_the_mean_size": 12.3, "mean_absolute_difference_in_changes_between_members_as_percent_of_their_mean_size": 7.0}, "optB88-vdW against rev-vdW-DF2": {"on_each_member's_sign": {"agree": 2, "disagree": 0}, "on_each_pair's_order": {"agree": 1, "disagree": 0}, "mean_difference": 0.06, "mean_absolute_difference_as_percent_of_the_mean_size": 4.6, "mean_absolute_difference_in_changes_between_members_as_percent_of_their_mean_size": 10.5}, "RPBE against rev-vdW-DF2": {"on_each_member's_sign": {"agree": 2, "disagree": 0}, "on_each_pair's_order": {"agree": 1, "disagree": 0}, "mean_difference": -0.05, "mean_absolute_difference_as_percent_of_the_mean_size": 3.8, "mean_absolute_difference_in_changes_between_members_as_percent_of_their_mean_size": 10.5}}}]}